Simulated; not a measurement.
{"material": "C2/m CuAl(10-1) on R-3c Ti₂O₃(11-20)", "family": "joints between two conductors", "design": {"substrate": "Ti2O3", "film": "CuAl", "fit": 1}, "method": "One abrupt interface between two stoichiometric slabs in vacuum, at 0 K, with the film strained to the substrate. Indices are on the axes of each space group's standard setting. Each crystal was relaxed beforehand in r²SCAN+rVV10 in VASP. The learned potential PET-MAD ranked its faces and endings, and with D3 chose the arrangement, and but for magnetic metals and some other magnets set the film's thinning and inner displacements and each slab's far face, which DFT holds as they are. r²SCAN+rVV10 in our DFT code (PAW, 480 eV, dipole correction) relaxed up to 6 Å on each side of the interface, and the same atoms of each slab alone, for up to three pairs of endings. The values are those of the pair with the highest work of separation less the cost of its two cuts, which is the potential's less what the bare slabs gain in DFT.", "check_against_measurements": {"summary": "The works were compared with published values for 30 pairs. The 6 pairs of solid elements, whose values rest on estimated surface energies, were 0.27 J/m² off (root mean square), but the 24 of a metal on a carbide, nitride or boride, mostly measured as liquid drops and then raised by 28% (the median by which the solid metals' calculated surface energies exceed their liquids' measured surface tensions), were 1.3 J/m² too high on average, and their differences hardly beat predicting none (1.15 against 1.26 J/m²). The work functions of 41 faces, nearly all of elements, were 0.31 eV off, and 0.11 eV too low on average. Works between other compounds, and the distance, are unchecked. About a fifth of the library was added after this comparison: most of its magnets, ordered alloys and semimetals, every crystal of over 24 atoms, and those with Pr, Nd or a noble gas.", "properties": {"work of separation": {"bar": "missed, with an error in a change of 1.18 J/m², against a bar of 0.45 and 1.44 for predicting no change", "least_change_taken_as_resolved": "1.45 J/m²"}, "contact potential": {"bar": "missed, with an error in a change of 0.41 eV, against a bar of 0.30 and 0.82 for predicting no change", "least_change_taken_as_resolved": "0.45 eV"}}}, "warnings": ["Nothing tests how far the two crystals would react in time, or whether this interface could be grown. Other faces, endings or oxygen contents can give very different values."], "substrate": {"formula": "Ti2O3", "space_group": "R-3c", "lattice_lengths_A": [5.09, 5.09, 13.769], "face": "(11-20)", "cells_in_the_ending": 1, "outer_planes_before_relaxing": "O₃, Ti₄ at 0.9 Å, O₃ at 1.8 Å, O₃ at 2.6 Å", "on_the_relaxed_bare_face": "each element's outermost atom lies at a depth of 0.0 Å for O and 0.8 Å for Ti", "bare_work_function_eV": 3.82}, "film": {"formula": "CuAl", "space_group": "C2/m", "lattice_lengths_A": [11.932, 4.062, 6.834], "face": "(10-1)", "cells_in_the_ending": 1, "outer_planes_before_relaxing": "CuAl, Al at 0.5 Å, Cu₃Al at 1.3 Å, Al at 2.1 Å", "on_the_relaxed_bare_face": "each element's outermost atom lies at a depth of 0.0 Å for Al and 0.3 Å for Cu", "note": "The lattice lengths are the unstrained crystal's, and the bare levels the strained film's.", "bare_work_function_eV": 4.57}, "fit": "3 cells of CuAl(10-1) on 3 of Ti₂O₃(11-20), with [101] along [1-102], in 121.4 Å² and 270 atoms; the film is strained by +5.0% and −3.1% in the plane and −0.1% along its normal", "values": {"work_of_separation_J_per_m2": 1.33, "shortest_distance_across_A": 1.78, "contact_potential_eV": 0.75}, "standard_errors": {"work_of_separation_J_per_m2": 0.01, "contact_potential_eV": 0.07, "shortest_distance_across_A": 0.03}, "definitions": {"work_of_separation_J_per_m2": "The energy to part the interface into two relaxed slabs, with the film still strained.", "shortest_distance_across_A": "The shortest distance between an atom of the substrate and one of the film.", "contact_potential_eV": "The film's work function less the substrate's, on the bare faces that join.", "standard_errors": "Rough allowances for tied endings, a field in a slab, charge in r²SCAN's bands or a semimetal's gap on the k-mesh. They aren't statistical, and leave out the method's own error."}, "search": ["the learned potential PET-MAD, with D3's dispersion, relaxed 30 placings of 3 pairs of endings, and has a work of separation of 1.69 J/m² for this one", "Ti₂O₃ ends, before relaxing and in one cell of its face, in O₃, Ti₄ at 0.9 Å, O₃ at 1.8 Å, O₃ at 2.6 Å", "CuAl ends, before relaxing and in one cell of its face, in CuAl, Al at 0.5 Å, Cu₃Al at 1.3 Å, Al at 2.1 Å"], "other_endings": ["in the same DFT with CuAl ending in Al, CuAl at 0.9 Å, Al at 1.3 Å, Cu₃Al at 2.1 Å, which ranks 0.04 J/m² behind: contact potential +0.62 eV and work of separation 1.30 J/m², with a bare work function of 4.44 eV for CuAl and Al–O nearest across (its joined cell's furthest atom, of Al, moved 1.35 Å; less sure, for a rearranged joined cell and a rearranged bare slab)", "in the same DFT with CuAl ending in Cu, Al at 0.3 Å, Cu₃Al at 1.1 Å, Al at 1.9 Å, which ranks 0.09 J/m² behind: contact potential +0.60 eV and work of separation 1.26 J/m², with a bare work function of 4.42 eV for CuAl and Al–O nearest across (its joined cell's furthest atom, of Cu, moved 2.72 Å; less sure, for a rearranged joined cell)", "another pair of endings ties with the first, in this ranking or in the potential's alone, so its values could have come first"], "bonding": "shortest distance across 1.78 Å (Al–O, the film's atom first); contacts within 1.17 times their covalent radii and 0.7 Å of both atoms' shortest: Al–O 5.8 per nm² at 1.78–2.02 Å, Cu–O 0.8 per nm² at 1.96 Å, Cu–Ti 7.4 per nm² at 2.60–3.35 Å, Al–Ti 2.5 per nm² at 2.73–3.19 Å", "structure": {"cell_A": [[6.145, 7.425, 0.0], [-10.204, 7.425, 0.0], [0.0, 0.0, 40.32]], "symbols": "O O O Ti Ti Ti Ti O O O O O O Ti Ti Ti Ti O O O O O O Ti Ti Ti Ti O O O O O O Ti Ti Ti Ti O O O O O O Ti Ti Ti Ti O O O O O O Ti Ti Ti Ti O O O O O O Ti Ti Ti Ti O O O O O O Ti Ti Ti Ti O O O O O O Ti Ti Ti Ti O O O O O O Ti Ti Ti Ti O O O O O O Ti Ti Ti Ti O O O O O O Ti Ti Ti Ti O O O O O O Ti Ti Ti Ti O O O O O O Ti Ti Ti Ti O O O O O O Ti Ti Ti Ti O O O Al Cu Al Cu Cu Al Cu Al Cu Al Al Cu Al Cu Cu Al Cu Al Cu Al Al Cu Al Cu Cu Al Cu Al Cu Al Al Cu Al Cu Cu Al Cu Al Cu Al Al Cu Al Cu Cu Al Cu Al Cu Al Al Cu Al Cu Cu Al Cu Al Cu Al Al Cu Al Cu Cu Al Cu Al Cu Al Al Cu Al Cu Cu Al Cu Al Cu Al Al Cu Al Cu Cu Al Cu Al Cu Al Al Cu Al Cu Cu Al Cu Al Cu Al Al Cu Al Cu Cu Al Cu Al Cu Al Al Cu Al Cu Cu Al Cu Al Cu Al", "substrate_atoms": 150, "positions_from_the_learned_potential_A": [[-4.93, 5.56, 7.33], [-2.56, 10.45, 7.5], [-1.14, 8.11, 7.5], [-6.39, 6.34, 8.15], [-2.88, 8.61, 8.37], [-2.77, 12.23, 8.15], [-0.82, 9.95, 8.37], [-0.8, 11.85, 8.95], [-8.35, 6.71, 8.95], [0.87, 9.28, 9.13], [-1.85, 9.28, 9.88], [-5.68, 6.73, 9.93], [-3.48, 11.83, 9.93], [-3.54, 9.99, 10.79], [-6.03, 4.86, 10.72], [-0.17, 8.57, 10.79], [-3.12, 13.7, 10.72], [-3.79, 8.09, 11.56], [0.09, 10.48, 11.56], [-7.65, 5.57, 11.69], [-4.93, 5.57, 12.33], [-2.6, 10.45, 12.49], [-1.11, 8.11, 12.49], [-6.56, 6.27, 13.29], [-2.95, 8.58, 13.29], [-2.6, 12.29, 13.29], [-0.76, 9.98, 13.29], [-0.75, 11.83, 14.06], [-8.4, 6.74, 14.09], [0.86, 9.26, 14.22], [-1.87, 9.3, 14.89], [-5.62, 6.75, 14.98], [-3.52, 11.88, 15.03], [-3.48, 10.02, 15.78], [-6.06, 4.91, 15.8], [-0.27, 8.55, 15.86], [-3.08, 13.76, 15.87], [-3.82, 8.17, 16.62], [0.11, 10.45, 16.48], [-7.64, 5.58, 16.61], [-4.93, 5.59, 17.37], [-2.74, 10.53, 17.54], [-1.23, 8.13, 17.53], [-6.41, 6.31, 18.56], [-3.06, 8.64, 18.45], [-2.74, 12.34, 18.49], [-0.88, 10.12, 18.14], [-0.81, 11.89, 18.84], [-8.38, 6.73, 18.76], [-4.74, 9.29, 19.18], [-4.23, 12.99, 7.33], [2.19, 3.03, 7.5], [-6.58, 8.11, 7.5], [4.51, 6.34, 8.15], [-8.33, 8.61, 8.37], [1.99, 4.8, 8.15], [-6.27, 9.95, 8.37], [-6.25, 11.85, 8.95], [2.55, 6.71, 8.95], [-4.58, 9.28, 9.13], [-7.3, 9.28, 9.88], [5.22, 6.73, 9.93], [1.28, 4.41, 9.93], [1.22, 2.56, 10.79], [-5.34, 12.29, 10.72], [-5.62, 8.57, 10.79], [1.63, 6.27, 10.72], [-9.24, 8.09, 11.56], [-5.36, 10.48, 11.56], [3.25, 5.57, 11.69], [-4.23, 12.99, 12.33], [2.15, 3.02, 12.49], [-6.56, 8.11, 12.49], [4.34, 6.27, 13.29], [-8.4, 8.58, 13.29], [2.15, 4.87, 13.29], [-6.21, 9.98, 13.29], [-6.21, 11.83, 14.08], [2.5, 6.74, 14.07], [-4.58, 9.3, 14.21], [-7.31, 9.29, 14.88], [5.26, 6.75, 15.02], [1.24, 4.42, 15.01], [1.28, 2.58, 15.84], [-5.4, 12.37, 15.83], [-5.7, 8.54, 15.83], [1.65, 6.31, 15.81], [-9.25, 8.17, 16.61], [-5.35, 10.47, 16.48], [3.18, 5.57, 16.65], [-4.27, 13.05, 17.42], [2.22, 3.09, 17.52], [-6.58, 8.14, 17.45], [4.62, 6.39, 18.8], [-8.26, 8.67, 18.52], [2.1, 4.94, 18.4], [-6.14, 10.22, 18.25], [-6.24, 11.97, 18.95], [2.54, 6.77, 19.04], [0.3, 2.24, 19.22], [0.52, 5.56, 7.33], [-3.26, 3.03, 7.5], [4.31, 8.11, 7.5], [-0.94, 6.34, 8.15], [2.57, 8.61, 8.37], [-3.46, 4.8, 8.15], [-1.52, 2.52, 8.37], [-1.5, 4.43, 8.95], [-2.9, 6.71, 8.95], [0.18, 1.85, 9.13], [-2.55, 1.86, 9.88], [-0.23, 6.73, 9.93], [-4.17, 4.41, 9.93], [1.91, 9.99, 10.79], [-0.58, 4.86, 10.72], [-0.86, 1.15, 10.79], [-3.82, 6.27, 10.72], [1.66, 8.09, 11.56], [-0.61, 3.05, 11.56], [-2.2, 5.57, 11.69], [0.52, 5.57, 12.33], [-3.3, 3.02, 12.49], [4.34, 8.11, 12.49], [-1.11, 6.27, 13.29], [2.5, 8.58, 13.29], [-3.3, 4.87, 13.29], [-1.45, 2.56, 13.29], [-1.46, 4.41, 14.09], [-2.94, 6.74, 14.09], [0.17, 1.86, 14.24], [3.61, 9.26, 14.9], [-0.22, 6.73, 15.02], [-4.16, 4.41, 15.05], [1.97, 9.96, 15.8], [-0.58, 4.84, 15.84], [-0.94, 1.13, 15.89], [-3.81, 6.31, 15.85], [1.6, 8.13, 16.67], [-0.61, 3.01, 16.59], [-2.17, 5.59, 16.8], [0.55, 5.64, 17.34], [-3.33, 2.93, 17.57], [4.44, 8.03, 17.6], [-1.03, 6.26, 18.43], [2.2, 8.68, 18.59], [-3.3, 4.8, 18.31], [-1.5, 2.46, 18.37], [-1.38, 4.33, 18.98], [-2.92, 6.76, 19.09], [0.52, 9.41, 19.21], [-0.67, 6.02, 32.99], [0.92, 8.02, 32.72], [2.54, 9.97, 32.24], [3.48, 7.76, 31.89], [-1.14, 2.26, 31.66], [1.96, 5.94, 32.07], [0.44, 4.18, 31.65], [1.36, 1.99, 31.04], [2.99, 3.98, 30.59], [4.64, 5.82, 30.35], [4.03, 8.53, 29.66], [-0.45, 3.15, 29.44], [1.24, 5.16, 29.2], [2.07, 2.89, 28.5], [3.64, 4.8, 28.32], [0.57, 1.08, 28.43], [5.2, 6.73, 28.16], [2.68, 6.96, 27.56], [-1.8, 1.53, 27.26], [-0.15, 3.51, 27.06], [2.66, 3.64, 26.28], [0.9, 8.1, 26.08], [-3.57, 2.67, 25.78], [3.43, 7.84, 25.19], [-1.12, 2.34, 24.96], [1.94, 6.04, 24.96], [0.43, 4.23, 24.79], [1.24, 1.99, 23.97], [2.96, 3.99, 23.87], [4.6, 6.01, 23.67], [3.99, 8.68, 22.99], [-0.53, 3.14, 22.45], [1.2, 5.1, 22.41], [2.16, 2.86, 21.58], [3.66, 4.86, 21.61], [0.27, 1.37, 20.92], [5.13, 6.84, 21.47], [2.55, 6.94, 20.91], [3.96, 8.91, 20.65], [0.12, 4.05, 20.12], [-4.08, 8.49, 32.99], [-2.49, 10.49, 32.72], [-0.86, 12.44, 32.24], [0.08, 10.24, 31.89], [-4.54, 4.73, 31.66], [-1.44, 8.41, 32.07], [-2.97, 6.66, 31.65], [-2.04, 4.47, 31.04], [-0.41, 6.45, 30.59], [1.24, 8.3, 30.35], [0.63, 11.01, 29.66], [-3.85, 5.62, 29.44], [-2.16, 7.64, 29.2], [-1.33, 5.36, 28.5], [0.24, 7.27, 28.32], [-2.83, 3.56, 28.43], [1.8, 9.2, 28.16], [-0.73, 9.43, 27.56], [-5.2, 4.01, 27.26], [-3.56, 5.98, 27.06], [-0.74, 6.12, 26.28], [-2.5, 10.57, 26.08], [-6.97, 5.15, 25.78], [0.05, 10.35, 25.12], [-4.52, 4.8, 25.01], [-1.44, 8.55, 24.96], [-2.96, 6.74, 24.83], [-2.1, 4.44, 24.14], [-0.41, 6.49, 23.95], [1.18, 8.46, 23.72], [0.61, 11.08, 22.84], [-3.87, 5.6, 22.78], [-2.17, 7.64, 22.43], [-1.35, 5.39, 21.88], [0.19, 7.24, 21.66], [-2.94, 3.7, 21.3], [1.75, 9.2, 21.58], [-0.64, 9.3, 20.77], [-5.19, 4.23, 20.47], [-3.93, 6.3, 20.49], [2.73, 3.54, 32.99], [4.32, 5.54, 32.72], [5.94, 7.5, 32.24], [-3.33, 12.71, 31.89], [-7.94, 7.21, 31.66], [-4.84, 10.89, 32.07], [-6.37, 9.13, 31.65], [-5.44, 6.94, 31.04], [-3.81, 8.93, 30.59], [-2.16, 10.77, 30.35], [-2.78, 13.48, 29.66], [-7.25, 8.1, 29.44], [-5.56, 10.11, 29.2], [-4.73, 7.84, 28.5], [-3.16, 9.74, 28.32], [-6.23, 6.03, 28.43], [-1.6, 11.68, 28.16], [-4.13, 11.91, 27.56], [-8.6, 6.48, 27.26], [-6.96, 8.46, 27.06], [-4.14, 8.59, 26.28], [4.3, 5.62, 26.08], [-0.17, 0.2, 25.78], [-3.34, 12.81, 25.15], [-7.96, 7.34, 24.99], [-4.88, 11.03, 25.0], [-6.38, 9.23, 24.82], [-5.51, 6.95, 24.31], [-3.69, 9.1, 23.98], [-2.14, 11.06, 23.62], [-2.91, 13.79, 22.98], [-7.23, 8.15, 22.66], [-5.53, 10.2, 22.43], [-4.67, 7.9, 22.14], [-3.1, 9.78, 21.53], [-6.3, 6.13, 21.67], [-1.61, 11.68, 21.31], [-4.07, 12.1, 20.9], [-8.57, 6.75, 20.73], [-6.1, 8.53, 20.3]], "relaxed_positions_A": [[-4.93, 5.56, 7.33], [-2.56, 10.45, 7.5], [-1.14, 8.11, 7.5], [-6.39, 6.34, 8.15], [-2.88, 8.61, 8.37], [-2.77, 12.23, 8.15], [-0.82, 9.95, 8.37], [-0.8, 11.85, 8.95], [-8.35, 6.71, 8.95], [0.87, 9.28, 9.13], [-1.85, 9.28, 9.88], [-5.68, 6.73, 9.93], [-3.48, 11.83, 9.93], [-3.54, 9.99, 10.79], [-6.03, 4.86, 10.72], [-0.17, 8.57, 10.79], [-3.12, 13.7, 10.72], [-3.79, 8.09, 11.56], [0.09, 10.48, 11.56], [-7.65, 5.57, 11.69], [-4.93, 5.57, 12.33], [-2.6, 10.45, 12.49], [-1.11, 8.11, 12.49], [-6.56, 6.27, 13.29], [-2.95, 8.58, 13.29], [-2.6, 12.29, 13.29], [-0.76, 9.98, 13.29], [-0.75, 11.82, 14.06], [-8.4, 6.74, 14.08], [0.88, 9.26, 14.22], [-1.87, 9.28, 14.88], [-5.63, 6.73, 14.98], [-3.5, 11.86, 15.04], [-3.49, 10.0, 15.8], [-6.05, 4.89, 15.81], [-0.26, 8.54, 15.83], [-3.08, 13.76, 15.85], [-3.84, 8.15, 16.62], [0.07, 10.43, 16.48], [-7.62, 5.63, 16.61], [-4.94, 5.61, 17.38], [-2.76, 10.49, 17.59], [-1.21, 8.11, 17.53], [-6.48, 6.33, 18.53], [-3.06, 8.62, 18.44], [-2.79, 12.29, 18.56], [-0.83, 10.1, 18.16], [-0.85, 11.88, 18.79], [-8.45, 6.68, 18.8], [-4.8, 9.23, 19.18], [-4.23, 12.99, 7.33], [2.19, 3.03, 7.5], [-6.58, 8.11, 7.5], [4.51, 6.34, 8.15], [-8.33, 8.61, 8.37], [1.99, 4.8, 8.15], [-6.27, 9.95, 8.37], [-6.25, 11.85, 8.95], [2.55, 6.71, 8.95], [-4.58, 9.28, 9.13], [-7.3, 9.28, 9.88], [5.22, 6.73, 9.93], [1.28, 4.41, 9.93], [1.22, 2.56, 10.79], [-5.34, 12.29, 10.72], [-5.62, 8.57, 10.79], [1.63, 6.27, 10.72], [-9.24, 8.09, 11.56], [-5.36, 10.48, 11.56], [3.25, 5.57, 11.69], [-4.23, 12.99, 12.33], [2.15, 3.02, 12.49], [-6.56, 8.11, 12.49], [4.34, 6.27, 13.29], [-8.4, 8.58, 13.29], [2.15, 4.87, 13.29], [-6.21, 9.98, 13.29], [-6.21, 11.83, 14.07], [2.5, 6.74, 14.07], [-4.57, 9.29, 14.2], [-7.32, 9.28, 14.87], [5.25, 6.75, 15.02], [1.27, 4.41, 15.01], [1.26, 2.55, 15.84], [-5.37, 12.34, 15.83], [-5.7, 8.54, 15.8], [1.68, 6.32, 15.83], [-9.27, 8.15, 16.63], [-5.37, 10.45, 16.47], [3.22, 5.6, 16.67], [-4.26, 13.01, 17.43], [2.13, 3.06, 17.57], [-6.61, 8.14, 17.44], [4.57, 6.31, 18.73], [-8.28, 8.62, 18.52], [2.05, 4.87, 18.45], [-6.15, 10.12, 18.22], [-6.26, 11.91, 18.89], [2.5, 6.68, 19.1], [0.23, 2.16, 19.34], [0.52, 5.56, 7.33], [-3.26, 3.03, 7.5], [4.31, 8.11, 7.5], [-0.94, 6.34, 8.15], [2.57, 8.61, 8.37], [-3.46, 4.8, 8.15], [-1.52, 2.52, 8.37], [-1.5, 4.43, 8.95], [-2.9, 6.71, 8.95], [0.18, 1.85, 9.13], [-2.55, 1.86, 9.88], [-0.23, 6.73, 9.93], [-4.17, 4.41, 9.93], [1.91, 9.99, 10.79], [-0.58, 4.86, 10.72], [-0.86, 1.15, 10.79], [-3.82, 6.27, 10.72], [1.66, 8.09, 11.56], [-0.61, 3.05, 11.56], [-2.2, 5.57, 11.69], [0.52, 5.57, 12.33], [-3.3, 3.02, 12.49], [4.34, 8.11, 12.49], [-1.11, 6.27, 13.29], [2.5, 8.58, 13.29], [-3.3, 4.87, 13.29], [-1.45, 2.56, 13.29], [-1.45, 4.4, 14.08], [-2.94, 6.74, 14.08], [0.17, 1.85, 14.23], [3.59, 9.26, 14.89], [-0.21, 6.71, 15.02], [-4.16, 4.41, 15.05], [1.96, 9.94, 15.84], [-0.56, 4.83, 15.82], [-0.94, 1.14, 15.86], [-3.81, 6.3, 15.84], [1.6, 8.12, 16.67], [-0.61, 3.0, 16.59], [-2.18, 5.58, 16.77], [0.56, 5.61, 17.36], [-3.36, 2.97, 17.63], [4.37, 8.04, 17.62], [-1.07, 6.23, 18.34], [2.35, 8.64, 18.61], [-3.3, 4.84, 18.29], [-1.5, 2.44, 18.37], [-1.37, 4.33, 19.02], [-2.95, 6.76, 19.1], [0.53, 9.43, 19.23], [-0.67, 6.0, 33.09], [0.92, 8.01, 32.81], [2.54, 9.96, 32.34], [3.48, 7.75, 31.98], [-1.14, 2.24, 31.76], [1.96, 5.93, 32.17], [0.44, 4.17, 31.74], [1.36, 1.98, 31.14], [3.0, 3.96, 30.69], [4.64, 5.81, 30.45], [4.03, 8.52, 29.75], [-0.45, 3.13, 29.54], [1.24, 5.15, 29.3], [2.07, 2.88, 28.59], [3.64, 4.78, 28.41], [0.57, 1.07, 28.53], [5.21, 6.71, 28.26], [2.68, 6.94, 27.65], [-1.79, 1.52, 27.36], [-0.15, 3.49, 27.16], [2.66, 3.63, 26.37], [0.9, 8.08, 26.17], [-3.57, 2.66, 25.88], [3.46, 7.84, 25.24], [-1.09, 2.33, 25.04], [1.96, 6.04, 25.04], [0.45, 4.22, 24.86], [1.27, 1.99, 24.05], [2.98, 4.0, 23.96], [4.66, 6.01, 23.75], [4.06, 8.64, 23.05], [-0.5, 3.13, 22.54], [1.22, 5.08, 22.45], [2.22, 2.88, 21.63], [3.69, 4.88, 21.75], [0.37, 1.33, 21.08], [5.14, 6.81, 21.44], [2.57, 6.91, 20.95], [4.01, 8.89, 20.69], [0.09, 3.99, 20.17], [-4.07, 8.48, 33.09], [-2.48, 10.48, 32.81], [-0.86, 12.43, 32.34], [0.08, 10.23, 31.98], [-4.54, 4.72, 31.76], [-1.44, 8.4, 32.17], [-2.96, 6.65, 31.74], [-2.04, 4.46, 31.14], [-0.41, 6.44, 30.69], [1.24, 8.28, 30.45], [0.63, 10.99, 29.75], [-3.85, 5.61, 29.54], [-2.16, 7.62, 29.3], [-1.33, 5.35, 28.59], [0.24, 7.26, 28.41], [-2.83, 3.54, 28.53], [1.8, 9.19, 28.26], [-0.72, 9.42, 27.65], [-5.19, 3.99, 27.36], [-3.55, 5.97, 27.16], [-0.74, 6.11, 26.37], [-2.5, 10.56, 26.17], [-6.97, 5.13, 25.88], [0.07, 10.34, 25.18], [-4.51, 4.8, 25.1], [-1.42, 8.54, 25.05], [-2.96, 6.74, 24.93], [-2.09, 4.44, 24.25], [-0.38, 6.5, 24.04], [1.23, 8.46, 23.79], [0.64, 11.08, 22.89], [-3.84, 5.6, 22.89], [-2.13, 7.66, 22.5], [-1.33, 5.4, 21.97], [0.23, 7.24, 21.75], [-2.89, 3.66, 21.45], [1.79, 9.18, 21.62], [-0.57, 9.3, 20.82], [-5.1, 4.25, 20.51], [-3.75, 6.27, 20.62], [2.73, 3.53, 33.09], [4.32, 5.53, 32.81], [5.94, 7.48, 32.34], [-3.32, 12.7, 31.98], [-7.94, 7.19, 31.76], [-4.84, 10.88, 32.17], [-6.37, 9.12, 31.74], [-5.44, 6.93, 31.14], [-3.81, 8.91, 30.69], [-2.16, 10.76, 30.45], [-2.77, 13.47, 29.75], [-7.25, 8.08, 29.54], [-5.56, 10.1, 29.3], [-4.73, 7.82, 28.59], [-3.16, 9.73, 28.41], [-6.23, 6.02, 28.53], [-1.6, 11.66, 28.26], [-4.13, 11.89, 27.65], [-8.6, 6.47, 27.36], [-6.95, 8.44, 27.16], [-4.14, 8.58, 26.37], [4.3, 5.61, 26.17], [-0.17, 0.18, 25.88], [-3.33, 12.8, 25.22], [-7.94, 7.32, 25.06], [-4.88, 11.03, 25.08], [-6.37, 9.21, 24.9], [-5.52, 6.94, 24.34], [-3.69, 9.08, 24.05], [-2.12, 11.01, 23.72], [-2.84, 13.69, 23.03], [-7.25, 8.12, 22.71], [-5.51, 10.19, 22.51], [-4.63, 7.9, 22.17], [-3.06, 9.78, 21.58], [-6.23, 6.15, 21.63], [-1.58, 11.71, 21.44], [-4.09, 12.04, 20.95], [-8.58, 6.66, 20.76], [-6.16, 8.55, 20.39]], "largest_force_eV_per_A": 0.053}, "run_times": ["structure search with the learned potential PET-MAD and D3 (270 atoms): 685 s on 16 vCPUs (AMD EPYC).", "r²SCAN+rVV10 relaxation of a slab in our DFT code, 8 runs (120 to 270 atoms): 132 to 3,664 s each on 16 vCPUs (AMD EPYC, Intel Xeon).", "r²SCAN+rVV10 single point of a slab in our DFT code, 3 runs (270 atoms): 486 to 640 s each on 60 vCPUs (AMD EPYC, Intel Xeon).", "r²SCAN+rVV10 single point of a slab in our DFT code, 4 runs (120 to 150 atoms): 212 to 269 s each on 16 vCPUs (AMD EPYC)."]}